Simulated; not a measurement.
{"formula": "Sr4MnPdO8", "space_group": "Cmmm", "property": "magnetic moments under pressure", "method": {"name": "r²SCAN+U (U = 1.7 eV on Mn), from cells of slightly less and more volume with the shape and atoms relaxed, at 0 K", "program": "dft", "known_error": "In our tests of r²SCAN on three strongly magnetic metals, the net moment's fall with pressure was within 12% of the measured one in two of them, but three times too small in YFe₂, and in 29 crystals whose d ln m/d ln V was 1 or more, another meta-GGA found no magnetic order in half, and typically differed by a factor of two in the rest."}, "notes": ["The remaining notes are on the crystal's structure and ground state.", "r²SCAN+U can choose the wrong magnetic order, or give one to a crystal that really has none."], "caution": "Some of these results are doubtful; see the notes after them.", "structure": {"cell": {"a": 5.466, "b": 12.489, "c": 5.468}, "sites": [["Sr", "4i", 0, 0.3557, 0], ["Sr", "4j", 0, 0.1428, 0.5], ["Mn", "2a", 0, 0, 0], ["Pd", "2c", 0.5, 0, 0.5], ["O", "4i", 0, 0.1554, 0], ["O", "4j", 0, 0.3379, 0.5], ["O", "8o", 0.2445, 0, 0.2439]], "relaxed_in": "r²SCAN+U (U = 1.7 eV on Mn)", "starting_structure": "a calculated one, made by putting other elements into a structure from the Materials Project or the Crystallography Open Database and relaxing it with the learned potential PET-OMat"}, "values": {"log_moment_slope_with_log_volume": 0.43, "hydrostatic_bulk_modulus_GPa": 132}, "ground_state": {"method": "r²SCAN+U", "program": "dft", "energy_above_hull_meV_per_atom": 22, "magnetic_order": "ferromagnetic", "kind_of_order_is_decided_in_this_method": false}, "notes_on_the_results": {"notes": ["With 2% less and more volume (steps of 0.02 in ln V), and the shape and atoms relaxed, in the same magnetic order, the pressure changes by +2.78 and −2.52 GPa, which is a bulk modulus of 132 GPa. Each 1% of volume changes a by 0.33%, b by 0.35% and c by 0.33%.", "The integral of the spin density's size, which is 0.26 μB per atom, changes by −0.88% when squeezed and by +0.82% when stretched, so d ln m/d ln V is 0.43. The net moment changes by −0.005 and −0.001 μB per formula unit.", "Its elastic constants didn't settle whether the structure is mechanically stable, and these results are for it with its symmetry kept.", "The remaining notes are on the crystal's structure and ground state.", "The magnetic order is undecided, since the lowest states are too close to rank with confidence.", "The crystal comes out as a metal with its U, which suits insulators: a U favours moments, and an order of charges or orbitals that would open a gap can be missed."]}, "run_times": {"this_property": ["r²SCAN+U relaxation in a fixed cell, 6 runs (14 atoms, 480 k-points, spin-polarised): from 29 s to 51 s (both of those: 4 steps) on 16 vCPUs (AMD EPYC), summing to 3.7 min."]}}